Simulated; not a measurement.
{"formula": "Li4Br3F", "space_group": "Pmn2_1", "property": "band gap", "method": {"name": "HSE06, without phonons or spin–orbit coupling, but for the values that name the coupling", "program": "dft"}, "notes": ["HSE06's band edges were sought on its k-mesh, at points where the ground state's bands lie at or near their edges, and where its own levels pointed to a narrower gap. So a place that symmetry doesn't fix is usually taken from those bands, and is only rough.", "The change that spin–orbit coupling makes to the gap is from HSE06 made self-consistent with it.", "Coordinates of k are in the reciprocal axes of the conventional cell."], "values": {"band_gap_eV": 5.96, "gap_type": "indirect", "valence_top_at": "near k = (0, 0.33, 0)", "conduction_bottom_at": "Γ", "least_direct_gap_eV": 6.03, "least_direct_gap_at": "Γ", "band_gap_with_spin_orbit_eV": 5.84, "valence_top_with_spin_orbit_at": "near k = (0.04, 0.5, 0)", "least_direct_gap_with_spin_orbit_eV": 5.89}, "structure": {"cell": {"a": 7.778, "b": 6.76, "c": 6.184}, "sites": [["Li", "2a", 0, 0.0965, 0], ["Li", "2a", 0, 0.8188, 0.4008], ["Li", "4b", 0.2055, 0.6929, 0.9984], ["Br", "2a", 0, 0.148, 0.5892], ["Br", "4b", 0.2474, 0.3284, 0.0903], ["F", "2a", 0, 0.8257, 0.0946]], "relaxed_in": "r²SCAN", "starting_structure": "a calculated one from the Alexandria database"}, "ground_state": {"method": "r²SCAN", "program": "dft", "energy_above_hull_meV_per_atom": 48, "band_gap_eV": 5.39, "magnetic_order": "none"}, "notes_on_the_results": {"on_the_method": {"known_error": "In our tests on ten ionic halides to which it gave 4 to 6 eV, HSE06 was 1.1 to 2.6 eV narrower than the measured band gap."}}, "run_times": {"this_property": ["HSE06 single point with band energies (16 atoms, 3×3×3 k-mesh, bands at 9 k-points): 23 s on 16 vCPUs (Intel Xeon).", "r²SCAN+SOC single point with band energies (16 atoms, 24 k-points, with a search for the band edges over many further k-points): 22 s on 16 vCPUs (Intel Xeon).", "HSE06+SOC single point with band energies (16 atoms, 3×3×3 k-mesh, bands at 1 k-point): 1.8 min on 16 vCPUs (Intel Xeon).", "Together these used 40 vCPU-minutes."]}}